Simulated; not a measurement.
{"material": "amorphous Si₆₇H₃₃ at 1.923 g/cm³", "family": "covalent amorphous films", "design": {"base": "Si", "second": "H", "second_percent": 33, "third": null, "third_percent": 0, "fourth": null, "fourth_percent": 0, "packing": 89}, "nominal_atomic_percent": {"H": 33.0, "Si": 67.0}, "method": "One cell of this glass, which learned potentials quenched from the melt and DFT then relaxed. One cell's values scatter about the glass's. Springs hindered gas molecules from forming while it was hot, and where there is Si they also hinder any O from bonding to C or H. The density is an input. So fast a quench leaves far more dangling bonds than a real film has, and the composition may really crystallise or unmix. VASP then calculated the cells in r²SCAN+rVV10 at one k-point, without spin. A cell counts as relaxed if no force is over 0.15 eV/Å. A learned potential proposes how the ions follow a strain or a field, and directions in which it slides are pinned. That can leave one cell's modulus a fifth too high. The moduli are Voigt's averages, an upper bound. Neighbours are counted within 0.4 Å of the sum of their covalent radii but not across four-membered rings, and their means are over the atoms other than hydrogen. The mean bond length averages each kind of bond's median, and leaves out bonds to hydrogen. The formation energy is from the elements' crystals and molecules, whose runs had their own cutoff and k-meshes, with no correction. The electrons' responses are plain r²SCAN's. The spectrum is of independent electrons on a finer mesh, with the empty bands raised by HSE06's shift. The index is at 633 nm, from ε∞ in a finite field, with that spectrum's dispersion. A defect's absorption can pull a cell's index below √ε∞.", "check_against_measurements": {"summary": "Against measurements on deposited films, at their measured densities, this method's mean error, and its root-mean-square error in a change, were: Young's modulus 15% high and 31% (9 cases, and 4 with no value); index 31% high and 76% (10 cases, and 7 with no value); dielectric constant κ 4% low and 23% (13 cases, and 1 with no value). Over amorphous materials of all sorts, they were 1% high and 2% for 50 bond lengths, and 1% high and 13% for 53 coordination numbers. The index did no better than predicting no change. No formation energy or thermal conductivity was compared.", "properties": {"Young's modulus": {"bar": "missed, with an error in a change of 31%, against a bar of 22% and 143% for predicting no change", "least_change_taken_as_resolved": "37%"}, "dielectric constant κ": {"bar": "missed, with an error in a change of 23%, against a bar of 15% and 40% for predicting no change", "least_change_taken_as_resolved": "27%"}, "mean bond length": {"bar": "missed, with an error in a change of 2.7% among films, against a bar of 2% and 22% for predicting no change", "least_change_taken_as_resolved": "4%"}, "mean coordination number": {"bar": "missed, with an error in a change of 13% (15% among films), against a bar of 10% and 69% for predicting no change", "least_change_taken_as_resolved": "17%"}}, "failed": {"refractive index": "an error in a change of 76%, against a bar of 3.5% and 18% for predicting no change"}}, "atoms_in_the_cell": {"H": 44, "Si": 88}, "density_g_per_cm3": 1.923, "youngs_modulus_gpa": 67.237, "mean_coordination": 3.989, "mean_bond_length_angstrom": 2.357, "formation_energy_ev_per_atom": 0.202, "pressure_gpa": 0.121, "bulk_modulus_gpa": 44.496, "shear_modulus_gpa": 26.935, "failures": [], "structure_from_the_learned_potential": {"cubic_cell_side_angstrom": 12.951, "positions_angstrom": {"H": [[10.573, 1.157, 8.49], [3.872, 3.421, 1.441], [4.326, 0.873, 12.031], [0.702, 4.269, 11.684], [9.082, 1.303, 2.334], [4.418, 1.822, 10.015], [2.949, 4.516, 12.482], [0.204, 10.059, 4.255], [9.607, 2.772, 11.556], [2.205, 2.346, 0.102], [8.219, 6.349, 4.704], [4.0, 4.93, 8.255], [8.348, 9.829, 4.757], [5.985, 2.438, 1.499], [10.247, 10.297, 4.51], [7.935, 3.259, 1.929], [8.259, 3.116, 8.095], [5.235, 4.416, 11.721], [2.891, 11.906, 6.71], [0.198, 2.134, 0.94], [1.92, 1.301, 11.21], [10.097, 0.761, 10.621], [8.193, 1.275, 11.236], [3.749, 11.847, 10.014], [6.232, 8.07, 9.791], [10.342, 2.456, 3.578], [1.826, 7.742, 4.179], [1.622, 4.963, 8.522], [10.748, 7.312, 4.773], [8.576, 10.205, 2.934], [2.637, 9.818, 3.998], [9.196, 5.228, 10.689], [2.648, 3.202, 7.197], [9.162, 1.456, 6.99], [1.797, 1.674, 2.146], [10.517, 4.501, 9.071], [10.639, 0.682, 4.409], [7.853, 8.213, 2.452], [1.012, 10.907, 6.3], [11.187, 1.438, 2.052], [2.006, 2.568, 9.245], [2.095, 12.365, 11.677], [8.777, 4.776, 3.448], [5.836, 3.221, 8.723]], "Si": [[12.667, 3.527, 10.837], [8.022, 3.941, 6.882], [12.683, 8.332, 1.809], [3.869, 8.964, 3.918], [5.322, 6.283, 6.069], [4.212, 8.336, 6.138], [1.205, 4.873, 2.074], [3.23, 6.708, 10.778], [5.507, 10.282, 6.33], [8.267, 9.856, 8.825], [5.965, 0.966, 1.73], [5.224, 5.906, 11.704], [5.542, 0.152, 12.511], [3.542, 2.031, 6.982], [1.153, 9.433, 11.277], [1.911, 11.463, 1.691], [3.935, 10.29, 1.355], [11.997, 4.629, 8.886], [11.129, 8.816, 0.0], [10.976, 7.552, 9.952], [8.05, 0.294, 2.671], [8.732, 11.178, 1.832], [11.166, 3.601, 4.027], [4.387, 0.762, 3.526], [8.924, 6.697, 10.722], [7.563, 3.963, 3.175], [9.794, 11.251, 7.708], [10.762, 5.326, 0.314], [11.635, 1.205, 7.457], [5.095, 1.928, 8.697], [8.535, 10.985, 11.021], [11.59, 0.07, 5.372], [7.481, 10.189, 0.058], [5.496, 11.971, 4.656], [1.353, 7.23, 12.06], [6.687, 0.212, 8.643], [2.858, 5.774, 8.682], [12.027, 3.406, 6.961], [11.864, 6.794, 8.002], [6.872, 6.973, 4.47], [7.461, 8.04, 1.026], [7.013, 2.658, 5.114], [4.585, 10.616, 10.193], [5.805, 5.525, 2.926], [11.934, 12.396, 12.73], [0.012, 9.882, 5.92], [5.5, 6.764, 0.959], [1.08, 1.768, 10.09], [7.296, 9.052, 5.448], [7.308, 0.122, 10.914], [0.85, 0.744, 4.903], [10.196, 6.783, 6.398], [2.078, 0.196, 6.848], [10.9, 10.826, 5.733], [5.593, 10.295, 3.027], [4.174, 4.792, 4.556], [0.412, 0.116, 8.566], [0.343, 3.065, 5.038], [5.251, 10.829, 12.469], [6.929, 5.95, 7.723], [11.032, 10.906, 1.313], [10.836, 3.2, 12.266], [10.152, 4.463, 5.993], [1.825, 4.758, 4.316], [3.029, 8.928, 9.926], [7.469, 0.302, 4.954], [11.796, 1.584, 0.713], [6.7, 6.664, 10.0], [11.804, 5.065, 2.362], [9.35, 7.181, 0.013], [0.597, 7.87, 6.882], [8.273, 7.896, 7.285], [12.077, 6.675, 11.841], [11.865, 9.536, 10.634], [4.692, 2.57, 5.0], [1.63, 7.046, 1.363], [0.863, 6.806, 4.834], [6.166, 10.889, 8.478], [3.672, 8.016, 1.786], [10.504, 12.31, 10.924], [11.868, 7.05, 3.554], [0.041, 10.437, 2.607], [2.62, 3.635, 0.674], [2.153, 0.477, 2.95], [11.686, 11.419, 9.167], [2.676, 7.948, 7.818], [8.458, 0.161, 7.08], [1.15, 11.517, 12.443]]}}, "structure_relaxed_by_dft": {"cubic_cell_side_angstrom": 12.951, "positions_angstrom": {"H": [[10.612, 1.208, 8.547], [3.964, 3.511, 1.329], [4.331, 0.873, 12.023], [0.573, 3.899, 11.887], [9.056, 1.315, 2.301], [4.423, 1.836, 10.038], [2.865, 4.415, 12.34], [0.126, 9.867, 4.18], [9.441, 2.652, 11.655], [2.272, 2.233, 0.161], [8.234, 6.345, 4.754], [3.971, 4.966, 8.065], [8.407, 9.882, 4.895], [5.967, 2.452, 1.5], [10.26, 10.427, 4.46], [7.861, 3.248, 1.989], [8.353, 3.169, 8.136], [5.274, 4.403, 11.729], [2.889, 11.875, 6.62], [0.157, 2.174, 0.903], [2.11, 1.128, 11.189], [10.138, 0.799, 10.67], [8.209, 1.262, 11.287], [3.716, 11.879, 9.995], [6.186, 8.114, 9.843], [10.352, 2.549, 3.725], [1.681, 7.854, 4.102], [1.621, 4.961, 8.574], [10.498, 7.513, 3.774], [8.589, 10.177, 2.999], [2.666, 9.844, 3.959], [9.178, 5.253, 10.63], [2.579, 3.155, 7.234], [9.199, 1.482, 6.995], [1.733, 1.683, 2.134], [10.519, 4.474, 9.259], [10.608, 0.799, 4.502], [7.937, 8.173, 2.496], [1.099, 10.836, 6.067], [11.293, 1.37, 2.216], [1.971, 2.553, 9.301], [2.074, 12.277, 11.766], [8.807, 4.768, 3.49], [5.852, 3.238, 8.73]], "Si": [[12.613, 3.167, 10.942], [8.068, 4.008, 6.933], [12.775, 8.309, 1.56], [3.891, 8.964, 3.871], [5.342, 6.322, 6.103], [4.201, 8.357, 6.117], [1.272, 4.823, 2.038], [3.301, 6.708, 10.717], [5.498, 10.309, 6.32], [8.251, 9.901, 8.846], [5.934, 0.982, 1.753], [5.252, 5.895, 11.734], [5.536, 0.144, 12.522], [3.521, 2.018, 7.009], [1.159, 9.36, 11.294], [1.937, 11.447, 1.793], [3.946, 10.302, 1.353], [12.006, 4.65, 9.19], [11.084, 8.979, 0.014], [10.929, 7.655, 10.008], [8.021, 0.322, 2.708], [8.646, 11.183, 1.913], [11.21, 3.706, 4.092], [4.357, 0.797, 3.555], [8.917, 6.724, 10.736], [7.557, 3.992, 3.235], [9.795, 11.264, 7.698], [10.846, 5.255, 0.156], [11.689, 1.286, 7.522], [5.097, 1.946, 8.715], [8.54, 10.988, 11.052], [11.598, 0.177, 5.42], [7.471, 10.185, 0.093], [5.483, 11.959, 4.606], [1.312, 7.073, 11.883], [6.702, 0.24, 8.657], [2.866, 5.787, 8.627], [12.082, 3.535, 7.102], [11.845, 6.832, 8.098], [6.907, 7.001, 4.512], [7.553, 8.029, 1.059], [6.999, 2.704, 5.184], [4.562, 10.646, 10.166], [5.815, 5.581, 2.962], [11.928, 12.353, 12.795], [12.945, 9.867, 5.838], [5.551, 6.789, 0.968], [1.181, 1.595, 10.133], [7.323, 9.07, 5.499], [7.314, 0.127, 10.938], [0.85, 0.831, 4.928], [10.226, 6.944, 6.53], [2.084, 0.162, 6.827], [10.91, 10.913, 5.706], [5.663, 10.261, 2.974], [4.168, 4.861, 4.584], [0.445, 0.058, 8.56], [0.382, 3.172, 5.14], [5.238, 10.814, 12.448], [6.898, 5.969, 7.783], [10.929, 10.92, 1.386], [10.707, 3.039, 12.325], [10.207, 4.646, 6.068], [1.819, 4.853, 4.308], [3.031, 8.927, 9.891], [7.434, 0.331, 4.981], [11.774, 1.53, 0.817], [6.689, 6.714, 10.041], [11.884, 4.984, 2.231], [9.459, 7.174, 0.007], [0.517, 7.834, 6.838], [8.241, 7.918, 7.38], [12.174, 6.169, 11.316], [11.875, 9.581, 10.702], [4.664, 2.617, 5.029], [1.678, 6.965, 1.196], [0.725, 6.883, 4.724], [6.149, 10.926, 8.464], [3.674, 8.011, 1.734], [10.513, 12.337, 10.963], [11.826, 7.061, 3.259], [0.023, 10.359, 2.539], [2.66, 3.588, 0.609], [2.123, 0.521, 2.971], [11.673, 11.434, 9.19], [2.614, 7.967, 7.755], [8.473, 0.193, 7.092], [1.141, 11.42, 12.545]]}}, "run_times": ["melt and quenches on learned NEPs in LAMMPS, and an anneal on PET-MAD-S 1.6, 6 runs (128 to 132 atoms): 3,082 to 5,612 s each on 4 vCPUs (AMD EPYC, Intel Xeon).", "r²SCAN+rVV10 relaxation in VASP, 6 runs (128 to 132 atoms): 318 to 995 s each on 16 vCPUs (AMD EPYC, Intel Xeon).", "r²SCAN response to a field in VASP, with no result, 2 runs: 39 to 63 s each on 16 vCPUs (Intel Xeon).", "r²SCAN+rVV10 elastic constants in VASP, 6 runs (128 to 132 atoms): 532 to 954 s each on 16 vCPUs (AMD EPYC, Intel Xeon).", "HSE06 levels in VASP, 4 runs (128 to 132 atoms): 64 to 114 s each on 16 vCPUs (AMD EPYC, Intel Xeon).", "r²SCAN optical spectrum in VASP, 4 runs (128 to 132 atoms): 287 to 636 s each on 16 vCPUs (AMD EPYC).", "r²SCAN response to a field in VASP, 2 runs (128 to 132 atoms): 1,440 to 1,576 s each on 16 vCPUs (AMD EPYC).", "r²SCAN+rVV10 force constants in VASP, 2 runs (128 to 132 atoms): 620 to 647 s each on 16 vCPUs (AMD EPYC)."]}